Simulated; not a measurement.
{"formula": "La2GaSn8", "space_group": "P4/mmm", "property": "electric field gradients and quadrupole couplings", "method": {"name": "r²SCAN", "program": "dft", "known_error": "In our tests on 74 crystals, 83 quadrupole couplings of various elements lay typically 10% from the measured ones, and within 25% four times in five, though small ones can be far off."}, "notes": ["Spin–orbit coupling is left out, which can move the gradients at and beside Sn. In our tests it moved some heavy elements' by next to nothing, and Bi's in Bi₂Se₃ by over half.", "The remaining notes are on the crystal's structure and ground state.", "r²SCAN puts grey tin, the reference for Sn, about 0.1 eV per atom too far below white tin, the metal (against the real difference in Mehl et al., arXiv:2010.07168). So a metal's formation energy can be about 0.1 eV too high for each Sn atom, as our fit to measured intermetallics also finds, with a wide scatter. That changes its energy above the hull only where elemental Sn is a competing phase."], "caution": "Some of these results are doubtful; see the notes after them.", "values": {"sites": null}, "structure": {"cell": {"a": 4.632, "c": 14.344}, "sites": [["La", "2g", 0, 0, 0.3338], ["Ga", "1a", 0, 0, 0], ["Sn", "2e", 0, 0.5, 0.5], ["Sn", "2h", 0.5, 0.5, 0.3085], ["Sn", "4i", 0, 0.5, 0.1418]], "relaxed_in": "r²SCAN", "starting_structure": "a calculated one from the Alexandria database"}, "ground_state": {"method": "r²SCAN", "program": "dft", "energy_above_hull_meV_per_atom": 115, "magnetic_order": "none"}, "notes_on_the_results": {"notes": ["The gradients are for atoms at rest. Vzz is the tensor's principal value of largest size, in 10²¹ V/m², and η its asymmetry. C_Q is the size of eQVzz/h, for ⁶⁹Ga, which has spin 3/2 and Q = +171 mb (Stone, IAEA, INDC(NDS)-0833, 2021). A site's number counts its element's sites in the structure's order. None is given as a value, since a gradient at Ga didn't settle.", "The gradient at Ga didn't settle, since its Vzz of about +0.72 changes by 0.21 on a coarser mesh of k-points.", "Vzz at other sites: La +3.30, Sn1 +19.0, Sn2 +22.8, Sn3 +7.78.", "At another element's site that isn't called unsure, a coarser mesh of k-points may change the gradient by up to a quarter, or by 0.04 × 10²¹ V/m² where it is small."]}, "run_times": {"this_property": ["r²SCAN single point with electric field gradients (11 atoms, 588 k-points): 12 s on 16 vCPUs (AMD EPYC).", "r²SCAN single point with electric field gradients (11 atoms, 288 k-points): 37 s on 4 vCPUs (Intel Xeon).", "Together these used 5.7 vCPU-minutes."]}}